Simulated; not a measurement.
{"formula": "Hf2Al3", "space_group": "Fdd2", "property": "optical response and colour of a metal", "method": {"name": "r²SCAN", "program": "dft", "known_error": "In our tests on 21 metals, its reflectance near 633 nm missed the measured one by 4 percentage points in the median, but by 19 to 28 in copper, TiN and AuAl₂, and in an earlier test by 38 in VN."}, "notes": ["The spectrum is that of independent particles, without local fields or spin–orbit coupling. The free electrons' damping isn't calculated, but taken as 0.1 eV. The transitions between bands are smeared by 0.1 eV, and their lifetimes, which would smooth peaks and dips, are left out.", "A reflectance is a flat surface's at normal incidence, and the colour is that of its mirror reflection in daylight. They and ε are means over polarisations. The film is free-standing and has that mean ε, and the sunlight is AM1.5G. The sphere is far smaller than the wavelength, and a value for a range is a mean over photon energy.", "The lowest plasmon is taken as the first energy at which ε₁ rises through zero with an ε₂ under 2, or under 5 if that zero is sharp. The strongest peak of energy loss can lie far higher. Over 8 eV ε₁ often grazes zero, so the plasmon can be many eV wide, and another zero could have counted. Its energy hasn't been tested against measurement."], "structure": {"cell": {"a": 9.491, "b": 13.766, "c": 5.496}, "sites": [["Hf", "16b", 0.0665, 0.1971, 0], ["Al", "8a", 0, 0, 0.1347], ["Al", "16b", 0.068, 0.1147, 0.5084]], "relaxed_in": "r²SCAN", "starting_structure": "a calculated one from the Materials Project"}, "values": {"unscreened_plasma_energy_of_free_electrons_eV": 3.43, "least_unscreened_plasma_energy_over_polarisations_eV": 2.8, "polarisation_of_plasmon_and_onset": "along c", "lowest_plasmon_eV": 17.15, "interband_onset_eV": null, "reflectance_percent": {"450 nm": 48, "550 nm": 51, "633 nm": 53, "650 nm": 53}, "permittivity_at_633_nm": {"ε1": 4.2, "ε2": 23}, "interband_ε2": {"0.5 eV": 46, "0.75 eV": 24, "1 eV": 28, "1.25 eV": 25, "1.5 eV": 26, "2 eV": 23, "3 eV": 18, "5 eV": 11}, "colour_CIELAB": {"L*": 77, "a*": 1, "b*": 3, "C*": 3}, "sunlight_absorbed_by_an_opaque_piece_percent": 46, "daylight_through_a_10_nm_film_percent": 22, "width_of_hyperbolic_range_eV": 0.0, "absorption_of_a_small_sphere_in_water_um2_per_um3": {"400 to 700 nm": 12, "700 to 1350 nm": 4.9}, "mean_interband_ε2_from_800_to_2500_nm": 27}, "ground_state": {"method": "r²SCAN", "program": "dft", "energy_above_hull_meV_per_atom": 20, "magnetic_order": "none"}, "notes_on_the_results": {"notes": ["The free electrons' plasma energy is 3.43 eV (3.2 along a, 2.8 along b and 4.1 along c). The plasmon is given for light polarised along c, where the crystal conducts best. That polarisation's ε₁ first rises through zero at 0.99 eV, but with an ε₂ of 26 that is too damped to count as a plasmon. The lowest zero that is sharp, or has little loss, is the plasmon at 17.15 eV.", "For light polarised along c, the ε₂ of the transitions between bands is already over 1 at 0.3 eV, the lowest energy that is looked at, so no onset is given. A clear window, in which it stays under 1 just above the plasmon, is looked for only where the plasmon lies under 5 eV.", "At 633 nm, depending on the polarisation, it reflects 51% along a, 55% along b and 54% along c, a contrast of 3 points by the unrounded values.", "The absorption of a small sphere of it in water has no strong, clear peak between 0.5 and 5 eV, but rises to 45 μm² per μm³ by 5 eV. The sphere's plasmon needs ε₁ near −3.5 and a small ε₂.", "From 4.90 eV to 5.29 eV, ε₁ is negative for one polarisation and positive for another, and that is the widest of several such stretches. But to count as hyperbolic it has to be larger in size than ε₂ in both, and no such range is 0.05 eV wide. Within that stretch it comes nearest at 5.04 eV, where ε is −0.56 + 11i along a, −1.6 + 12i along b and 0.80 + 9.7i along c."]}, "run_times": {"this_property": ["r²SCAN single point with independent-particle optics (10 atoms, 384 k-points, 73 empty bands): 25 min on 4 vCPUs (Intel Xeon)."]}}